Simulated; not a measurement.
{"material": "amorphous In₂Si₂O₇ on monolayer WSe₂", "family": "amorphous insulators on monolayer channels", "design": {"channel": "WSe2", "host": "Si", "guest": "In", "share": 0.5, "nitrogen": 0}, "what": "one periodic stack of amorphous In₂Si₂O₇ and monolayer WSe₂, with two interfaces", "formula": "In26W12H8O95Se24Si26", "method": "A stack is periodic, with one perfect trigonal prismatic sheet of 12 formula units between the two faces of a film of the insulator. The film was melted and quenched alone by the learned potential PET-MAD, with every mass set to 25 u, and four hydrogens on each face, which extra anions balance (two H₂O in an oxide). Restraints kept it within 21 Å, the anions apart, and each hydrogen on an anion near its face. That potential, with D3's dispersion, laid the sheet on the film and set the stack's height. Then r²SCAN+rVV10 relaxed its atoms for up to about eight steps at Γ, and r²SCAN at one other k-point lined up the sheet and the film's middle by the potentials at their atoms. The insulator's edges are medians over 6 cells of the glass alone, which PET-MAD quenched and r²SCAN relaxed. They are from PBE0 with 1/ε∞ of exact exchange, in one snapshot of PET-MAD's zero-point and 300 K vibrations. The sheet is cut from the 2H crystal, as r²SCAN+rVV10 relaxes that. Its edges are the free sheet's in HSE06, each moved as spin–orbit coupling moves r²SCAN's. The code is our DFT code, but for the crystal, the spin–orbit shifts and the glass's ε∞, which are VASP's.", "check_against_measurements": {"summary": "This method failed its check, against 20 barriers for holes by photoemission on MoS₂ and WS₂ of one or more layers. A change of insulator was 1.31 eV off (root mean square), where 0.5 was allowed and predicting no change gives 1.28. The values were 1.0 eV off, and the worst, one each of TiO₂ and ZnO, 2.5 eV. Three changes of channel on silica were 0.95 eV off, against 0.57. Six conduction edges by internal photoemission were from 0.4 eV too low to 1.4 eV too high. These figures are from before hydrogen was tethered to the anions in the melt. The channel's gap, which the barrier for electrons subtracts, is unchecked, as are the density, the permittivity and the bonds.", "properties": {}}, "caveats": ["The barriers rest on the dipoles of the film's faces, which the potential and the assumed amount of hydrogen set, and the standard errors leave that out. The potential feels no long-range field, and nothing keeps a film unpolarised. So a stack's barriers are for the film's middle, between faces whose own can differ by 2 eV. An insulator that is grown on a sheet may meet it quite differently, and its screening of the sheet's gap isn't included.", "A stack has a gap if r²SCAN gives it over 0.3 eV at its one k-point. The others are averaged in, and the mean is unsound if they are the majority.", "By our own rule, a cell is partly crystallised if its cations' strongest Bragg peak is over half a perfect crystal's. Glassy ones have 0.15 to 0.4 of it, and some lie between.", "The hybrid's gaps of these glasses can miss those of real films by about 2 eV either way. Silica's is 9.9 eV against a measured 8.9 (Afanas'ev and Stesmans, 2000).", "The quick quench leaves defects in some films, such as molecules of water, or silicon with under four anions."], "against_photoemission": "This very pair wasn't compared. In the check's SiO₂ on multilayer WSe₂, the insulator's conduction edge over the channel's valence edge is 0.41 eV below one group's measured value. This design may miss by another amount.", "this_stack": {"electron_barrier_ev": 0.239, "hole_barrier_ev": 3.187, "r2scan_gap_at_one_k_point_ev": 1.782}, "mean_of_all_stacks": {"electron_barrier_ev": -0.42, "hole_barrier_ev": 3.853, "percent_with_a_gap": 93.75}, "partly_crystallised": false, "strongest_bragg_peak_of_the_cations": 0.151, "closest_pair_across_without_hydrogen": {"atoms": "Se–O", "angstrom": 2.99}, "hydrogens_on_no_anion": 0, "oxygens_with_two_or_more_hydrogens": 0, "silicons_with_under_four_anions": 0, "quench_ps": 14.7, "structure_from_learned_potential": {"lattice_angstrom": [[11.424, 0.0, 0.0], [-5.712, 9.894, 0.0], [0.0, 0.0, 26.464]], "sites_fractional": [["W", 0.146, 0.6649, 0.0585], ["Se", 0.8103, 0.3321, 0.9973], ["Se", 0.812, 0.3316, 0.1223], ["W", 0.3124, 0.9984, 0.0592], ["Se", 0.9783, 0.6643, 0.9961], ["Se", 0.981, 0.666, 0.1213], ["W", 0.1455, 0.1652, 0.0587], ["Se", 0.8116, 0.8301, 0.996], ["Se", 0.8125, 0.8321, 0.1219], ["W", 0.3113, 0.4979, 0.0589], ["Se", 0.9785, 0.1652, 0.9958], ["Se", 0.9762, 0.1649, 0.1197], ["W", 0.4784, 0.8311, 0.0592], ["Se", 0.1455, 0.4982, 0.9955], ["Se", 0.1451, 0.4987, 0.1217], ["W", 0.4788, 0.3323, 0.0597], ["Se", 0.146, 0.9983, 0.9962], ["Se", 0.1455, 0.9987, 0.1217], ["W", 0.6454, 0.6647, 0.0596], ["Se", 0.3127, 0.3316, 0.9961], ["Se", 0.3103, 0.3315, 0.1219], ["W", 0.8105, 0.9967, 0.0584], ["Se", 0.4791, 0.6636, 0.9966], ["Se", 0.4779, 0.6646, 0.1218], ["W", 0.6445, 0.1646, 0.0594], ["Se", 0.3124, 0.832, 0.9961], ["Se", 0.3121, 0.8314, 0.1219], ["W", 0.8121, 0.499, 0.0598], ["Se", 0.4785, 0.1656, 0.9966], ["Se", 0.4784, 0.165, 0.1221], ["W", 0.9788, 0.8314, 0.0589], ["Se", 0.6455, 0.4983, 0.9968], ["Se", 0.6455, 0.4988, 0.1229], ["W", 0.9785, 0.3332, 0.0586], ["Se", 0.6446, 0.9984, 0.9961], ["Se", 0.6452, 0.9977, 0.1217], ["O", 0.6326, 0.3668, 0.568], ["Si", 0.347, 0.0886, 0.7377], ["Si", 0.5563, 0.148, 0.805], ["In", 0.4673, 0.4052, 0.541], ["O", 0.2966, 0.7941, 0.6102], ["O", 0.8819, 0.6679, 0.226], ["O", 0.0522, 0.0326, 0.7347], ["O", 0.6566, 0.909, 0.5434], ["In", 0.9927, 0.013, 0.2868], ["O", 0.7933, 0.3827, 0.4633], ["In", 0.8138, 0.9946, 0.5963], ["Si", 0.3858, 0.6644, 0.7473], ["O", 0.6873, 0.9175, 0.8345], ["O", 0.2588, 0.5142, 0.7624], ["Si", 0.0296, 0.8098, 0.3326], ["O", 0.3448, 0.222, 0.7211], ["Si", 0.5081, 0.8163, 0.3698], ["O", 0.0127, 0.4657, 0.6318], ["O", 0.3776, 0.9985, 0.5247], ["O", 0.9263, 0.649, 0.3234], ["O", 0.279, 0.0257, 0.7922], ["O", 0.7993, 0.9026, 0.2567], ["Si", 0.5288, 0.8746, 0.838], ["In", 0.3028, 0.9268, 0.2968], ["O", 0.3484, 0.4294, 0.4827], ["In", 0.9898, 0.8747, 0.5111], ["Si", 0.3157, 0.0753, 0.5568], ["In", 0.1904, 0.2358, 0.4776], ["Si", 0.9039, 0.2012, 0.5024], ["O", 0.216, 0.3794, 0.6787], ["O", 0.0756, 0.6244, 0.7248], ["O", 0.9036, 0.0915, 0.3457], ["O", 0.7257, 0.4624, 0.8438], ["O", 0.7687, 0.122, 0.4698], ["O", 0.7199, 0.2453, 0.8058], ["O", 0.4226, 0.3799, 0.3339], ["Si", 0.9963, 0.3404, 0.5967], ["In", 0.3857, 0.6592, 0.2601], ["Si", 0.9624, 0.6135, 0.7661], ["O", 0.8703, 0.8211, 0.5771], ["O", 0.6256, 0.8571, 0.4129], ["O", 0.5728, 0.6785, 0.4914], ["Si", 0.636, 0.3287, 0.4469], ["O", 0.4066, 0.032, 0.2349], ["O", 0.8986, 0.9606, 0.6613], ["O", 0.3483, 0.7351, 0.7019], ["O", 0.444, 0.7659, 0.7949], ["In", 0.2558, 0.3179, 0.2491], ["O", 0.0388, 0.5829, 0.4225], ["O", 0.642, 0.1397, 0.5717], ["In", 0.1913, 0.659, 0.3663], ["O", 0.466, 0.7978, 0.8912], ["O", 0.0646, 0.0386, 0.4608], ["O", 0.8812, 0.3463, 0.7182], ["O", 0.4362, 0.5151, 0.2426], ["O", 0.2952, 0.2389, 0.4077], ["O", 0.1852, 0.1801, 0.313], ["O", 0.4212, 0.1476, 0.6049], ["O", 0.1351, 0.8211, 0.475], ["In", 0.9147, 0.9993, 0.4107], ["O", 0.6554, 0.9616, 0.6534], ["In", 0.7538, 0.1535, 0.6864], ["O", 0.019, 0.2811, 0.4569], ["O", 0.081, 0.1423, 0.2231], ["O", 0.2651, 0.9768, 0.6932], ["O", 0.8152, 0.8344, 0.4559], ["O", 0.9367, 0.9533, 0.843], ["O", 0.1642, 0.8283, 0.361], ["Si", 0.8161, 0.3879, 0.8344], ["Si", 0.0304, 0.6599, 0.4734], ["In", 0.5549, 0.1417, 0.3723], ["O", 0.0902, 0.8887, 0.2779], ["O", 0.9145, 0.3255, 0.5425], ["O", 0.8715, 0.3566, 0.8862], ["O", 0.4955, 0.625, 0.7239], ["In", 0.6879, 0.64, 0.7326], ["O", 0.4993, 0.2386, 0.8321], ["In", 0.4637, 0.4448, 0.4174], ["O", 0.8216, 0.5609, 0.7334], ["O", 0.619, 0.6275, 0.3983], ["O", 0.5427, 0.8339, 0.225], ["O", 0.8504, 0.0949, 0.7385], ["O", 0.0713, 0.5988, 0.5223], ["Si", 0.8646, 0.725, 0.6242], ["O", 0.9042, 0.2021, 0.6282], ["Si", 0.0394, 0.4228, 0.2838], ["In", 0.5555, 0.4442, 0.2733], ["O", 0.9492, 0.497, 0.8051], ["O", 0.1628, 0.9578, 0.5728], ["Si", 0.7893, 0.8644, 0.8201], ["O", 0.9278, 0.263, 0.2771], ["O", 0.4886, 0.4394, 0.8737], ["O", 0.1491, 0.3759, 0.5829], ["O", 0.5811, 0.4154, 0.4761], ["O", 0.266, 0.7263, 0.2904], ["O", 0.5528, 0.1625, 0.4518], ["O", 0.1624, 0.1743, 0.6175], ["O", 0.726, 0.4407, 0.2732], ["In", 0.5755, 0.0322, 0.5052], ["O", 0.6904, 0.0464, 0.2872], ["Si", 0.586, 0.2252, 0.5994], ["Si", 0.3157, 0.2198, 0.3487], ["O", 0.4696, 0.6753, 0.5817], ["O", 0.8865, 0.647, 0.4904], ["In", 0.0819, 0.9486, 0.7995], ["In", 0.9274, 0.3684, 0.4113], ["In", 0.8343, 0.4759, 0.5377], ["In", 0.0855, 0.4382, 0.711], ["Si", 0.8974, 0.9932, 0.7205], ["In", 0.2537, 0.7886, 0.5346], ["O", 0.5032, 0.1148, 0.7467], ["O", 0.4294, 0.8041, 0.5017], ["Si", 0.8218, 0.1565, 0.318], ["Si", 0.6588, 0.7428, 0.4396], ["O", 0.6152, 0.3465, 0.3872], ["O", 0.9797, 0.5094, 0.2569], ["O", 0.3954, 0.411, 0.6106], ["O", 0.549, 0.4573, 0.7751], ["Si", 0.5649, 0.4018, 0.8302], ["Si", 0.5288, 0.7597, 0.5307], ["O", 0.5692, 0.7904, 0.3163], ["In", 0.1855, 0.7744, 0.672], ["O", 0.1801, 0.4533, 0.2573], ["Si", 0.2361, 0.3335, 0.6208], ["O", 0.4125, 0.274, 0.2311], ["O", 0.3177, 0.198, 0.5257], ["Si", 0.6583, 0.8947, 0.2681], ["O", 0.5193, 0.0109, 0.8353], ["Si", 0.8771, 0.5656, 0.27], ["O", 0.9455, 0.1115, 0.5363], ["O", 0.3762, 0.1189, 0.3372], ["In", 0.1151, 0.0073, 0.6537], ["O", 0.7741, 0.2264, 0.3605], ["O", 0.9597, 0.8905, 0.3553], ["In", 0.4735, 0.8018, 0.6367], ["In", 0.3649, 0.404, 0.7319], ["O", 0.7146, 0.7022, 0.8349], ["O", 0.0588, 0.4517, 0.3448], ["O", 0.7974, 0.8503, 0.7565], ["In", 0.835, 0.4586, 0.6677], ["O", 0.9935, 0.7448, 0.7965], ["O", 0.8601, 0.5837, 0.6056], ["O", 0.6622, 0.2684, 0.655], ["O", 0.4739, 0.9377, 0.3596], ["O", 0.7313, 0.6758, 0.658], ["O", 0.3731, 0.6771, 0.3837], ["O", 0.0092, 0.7935, 0.657], ["H", 0.9575, 0.7591, 0.2304], ["H", 0.4089, 0.186, 0.2333], ["H", 0.0168, 0.1541, 0.2032], ["H", 0.4691, 0.0032, 0.2245], ["H", 0.5145, 0.5336, 0.8746], ["H", 0.8219, 0.2651, 0.8982], ["H", 0.7757, 0.6691, 0.8433], ["H", 0.5119, 0.8491, 0.921]]}, "structure_after_r2scan": {"lattice_angstrom": [[11.424, 0.0, 0.0], [-5.712, 9.894, 0.0], [0.0, 0.0, 26.464]], "sites_fractional": [["W", 0.0959, 0.6565, 0.0594], ["Se", 0.7602, 0.3238, 0.9975], ["Se", 0.761, 0.3235, 0.1238], ["W", 0.2615, 0.9898, 0.0599], ["Se", 0.9279, 0.6563, 0.9966], ["Se", 0.9304, 0.6574, 0.1221], ["W", 0.0948, 0.1559, 0.0605], ["Se", 0.7597, 0.8218, 0.9972], ["Se", 0.7628, 0.8239, 0.1242], ["W", 0.2601, 0.4897, 0.0609], ["Se", 0.9277, 0.1563, 0.9974], ["Se", 0.9264, 0.1568, 0.1224], ["W", 0.4278, 0.8235, 0.0607], ["Se", 0.0952, 0.4894, 0.9966], ["Se", 0.0934, 0.4906, 0.1236], ["W", 0.4293, 0.3241, 0.0609], ["Se", 0.0948, 0.9904, 0.9968], ["Se", 0.0948, 0.9886, 0.1232], ["W", 0.5954, 0.6567, 0.0616], ["Se", 0.2619, 0.3236, 0.9978], ["Se", 0.2615, 0.3234, 0.1236], ["W", 0.7603, 0.9884, 0.0604], ["Se", 0.428, 0.655, 0.9985], ["Se", 0.4265, 0.6568, 0.1241], ["W", 0.5944, 0.1571, 0.0602], ["Se", 0.2626, 0.8238, 0.9967], ["Se", 0.2607, 0.8231, 0.1234], ["W", 0.7615, 0.4903, 0.0605], ["Se", 0.4282, 0.158, 0.997], ["Se", 0.4278, 0.1557, 0.123], ["W", 0.928, 0.8235, 0.0598], ["Se", 0.5949, 0.4911, 0.9978], ["Se", 0.5962, 0.49, 0.1245], ["W", 0.9277, 0.3246, 0.06], ["Se", 0.5948, 0.9903, 0.9975], ["Se", 0.5947, 0.991, 0.1234], ["O", 0.6463, 0.3701, 0.5685], ["Si", 0.3614, 0.0861, 0.7365], ["Si", 0.5702, 0.148, 0.8042], ["In", 0.4811, 0.4097, 0.5399], ["O", 0.312, 0.7983, 0.6098], ["O", 0.8694, 0.6632, 0.2316], ["O", 0.0669, 0.0305, 0.7348], ["O", 0.6682, 0.9103, 0.5458], ["In", 0.0052, 0.0191, 0.2866], ["O", 0.8081, 0.383, 0.4633], ["In", 0.8287, 0.9984, 0.5971], ["Si", 0.4001, 0.6627, 0.7462], ["O", 0.6994, 0.9159, 0.8349], ["O", 0.2734, 0.5126, 0.7615], ["Si", 0.0391, 0.8139, 0.3338], ["O", 0.3555, 0.2178, 0.7194], ["Si", 0.5181, 0.8189, 0.3709], ["O", 0.0293, 0.4699, 0.6323], ["O", 0.3921, 0.0031, 0.5241], ["O", 0.9348, 0.6524, 0.3267], ["O", 0.2937, 0.0226, 0.7908], ["O", 0.8096, 0.9053, 0.2597], ["Si", 0.5407, 0.8732, 0.8374], ["In", 0.31, 0.9294, 0.2952], ["O", 0.3663, 0.4324, 0.48], ["In", 0.0018, 0.879, 0.5105], ["Si", 0.3294, 0.0792, 0.5565], ["In", 0.2076, 0.24, 0.4743], ["Si", 0.919, 0.2044, 0.5029], ["O", 0.228, 0.3777, 0.6782], ["O", 0.0895, 0.6236, 0.7257], ["O", 0.9187, 0.1013, 0.3464], ["O", 0.7349, 0.4618, 0.8434], ["O", 0.784, 0.1207, 0.4703], ["O", 0.7336, 0.2465, 0.8054], ["O", 0.4402, 0.3854, 0.3327], ["Si", 0.0107, 0.3439, 0.5969], ["In", 0.3935, 0.6625, 0.2562], ["Si", 0.9759, 0.6139, 0.7666], ["O", 0.8847, 0.8236, 0.5773], ["O", 0.6373, 0.8588, 0.4139], ["O", 0.5874, 0.6814, 0.4927], ["Si", 0.6508, 0.3292, 0.4473], ["O", 0.4203, 0.0372, 0.2351], ["O", 0.9152, 0.9638, 0.6611], ["O", 0.3608, 0.7327, 0.701], ["O", 0.4616, 0.7658, 0.793], ["In", 0.2595, 0.3203, 0.2416], ["O", 0.0535, 0.587, 0.4229], ["O", 0.6554, 0.1426, 0.571], ["In", 0.2041, 0.6641, 0.3653], ["O", 0.471, 0.7947, 0.8893], ["O", 0.0754, 0.0433, 0.4606], ["O", 0.8941, 0.3487, 0.718], ["O", 0.4424, 0.5172, 0.2399], ["O", 0.3058, 0.2409, 0.4045], ["O", 0.1995, 0.1886, 0.3086], ["O", 0.4348, 0.1502, 0.6046], ["O", 0.1476, 0.8262, 0.4748], ["In", 0.9228, 0.0044, 0.4112], ["O", 0.669, 0.9644, 0.6544], ["In", 0.7665, 0.156, 0.6875], ["O", 0.0336, 0.2844, 0.4574], ["O", 0.0781, 0.1453, 0.2215], ["O", 0.2807, 0.9742, 0.692], ["O", 0.8278, 0.8393, 0.4571], ["O", 0.9494, 0.9528, 0.8423], ["O", 0.1759, 0.8326, 0.3607], ["Si", 0.8267, 0.3882, 0.8354], ["Si", 0.0438, 0.6647, 0.4733], ["In", 0.5651, 0.146, 0.3701], ["O", 0.097, 0.8901, 0.2784], ["O", 0.9288, 0.3287, 0.5427], ["O", 0.8779, 0.357, 0.8881], ["O", 0.5099, 0.624, 0.7224], ["In", 0.7041, 0.6427, 0.7339], ["O", 0.5106, 0.2363, 0.8305], ["In", 0.4844, 0.4436, 0.4145], ["O", 0.836, 0.562, 0.7334], ["O", 0.6358, 0.6313, 0.3992], ["O", 0.5556, 0.8384, 0.2256], ["O", 0.8728, 0.1037, 0.7377], ["O", 0.0855, 0.605, 0.5225], ["Si", 0.879, 0.727, 0.6242], ["O", 0.9171, 0.2063, 0.6287], ["Si", 0.048, 0.4279, 0.2828], ["In", 0.5634, 0.4472, 0.2685], ["O", 0.9606, 0.4976, 0.8061], ["O", 0.177, 0.9599, 0.5725], ["Si", 0.8026, 0.866, 0.8189], ["O", 0.9353, 0.2681, 0.2766], ["O", 0.4914, 0.4321, 0.8708], ["O", 0.1623, 0.3764, 0.5826], ["O", 0.5978, 0.4172, 0.477], ["O", 0.2791, 0.7312, 0.2901], ["O", 0.5683, 0.1634, 0.451], ["O", 0.175, 0.1736, 0.6169], ["O", 0.7297, 0.4371, 0.2789], ["In", 0.5895, 0.0339, 0.5045], ["O", 0.7002, 0.0491, 0.2893], ["Si", 0.5996, 0.2279, 0.5993], ["Si", 0.3282, 0.226, 0.345], ["O", 0.48, 0.6748, 0.582], ["O", 0.899, 0.6496, 0.49], ["In", 0.0983, 0.9509, 0.8008], ["In", 0.9443, 0.3731, 0.4108], ["In", 0.8465, 0.4788, 0.5369], ["In", 0.0977, 0.4361, 0.7118], ["Si", 0.9144, 0.9973, 0.7203], ["In", 0.2674, 0.7947, 0.5344], ["O", 0.5187, 0.115, 0.7455], ["O", 0.4442, 0.808, 0.5022], ["Si", 0.8331, 0.1621, 0.3184], ["Si", 0.6717, 0.7454, 0.4404], ["O", 0.6252, 0.3494, 0.3883], ["O", 0.9858, 0.5158, 0.2589], ["O", 0.4083, 0.4109, 0.6103], ["O", 0.5615, 0.4539, 0.773], ["Si", 0.5746, 0.3993, 0.8289], ["Si", 0.5416, 0.7615, 0.5315], ["O", 0.5771, 0.7926, 0.3172], ["In", 0.1973, 0.7703, 0.6715], ["O", 0.1864, 0.4582, 0.2546], ["Si", 0.2485, 0.3329, 0.6202], ["O", 0.4181, 0.2759, 0.2286], ["O", 0.3309, 0.2018, 0.5253], ["Si", 0.668, 0.8973, 0.2698], ["O", 0.5328, 0.0101, 0.8336], ["Si", 0.879, 0.5653, 0.2742], ["O", 0.9589, 0.1144, 0.5374], ["O", 0.3874, 0.1231, 0.3347], ["In", 0.1313, 0.0083, 0.6541], ["O", 0.7861, 0.2326, 0.3612], ["O", 0.9728, 0.8984, 0.3566], ["In", 0.4879, 0.8045, 0.6365], ["In", 0.3812, 0.4033, 0.7293], ["O", 0.7273, 0.7004, 0.8294], ["O", 0.0723, 0.4561, 0.3441], ["O", 0.8101, 0.8562, 0.7553], ["In", 0.8486, 0.4612, 0.6675], ["O", 0.0072, 0.7472, 0.7955], ["O", 0.8744, 0.5859, 0.6051], ["O", 0.6756, 0.2703, 0.6549], ["O", 0.4847, 0.941, 0.3617], ["O", 0.7469, 0.6771, 0.6588], ["O", 0.3834, 0.6808, 0.386], ["O", 0.0238, 0.7941, 0.6568], ["H", 0.9446, 0.7552, 0.232], ["H", 0.4168, 0.1889, 0.2302], ["H", 0.0096, 0.1571, 0.2045], ["H", 0.4777, 0.0043, 0.2222], ["H", 0.5125, 0.5247, 0.8734], ["H", 0.8446, 0.2638, 0.8964], ["H", 0.7851, 0.6668, 0.8418], ["H", 0.492, 0.8494, 0.9194]]}, "definitions": "The barrier for holes is the channel's valence edge less the insulator's, and that for electrons is the insulator's conduction edge less the channel's. By our own rule, the glass's valence edge passes over one filled level for every 20 anions, which in oxides usually puts it 0.2 to 0.7 eV under the highest, and with nitrogen can put it further. Its conduction edge passes over up to as many empty levels that are spread over fewer than ten atoms.", "run_times": ["r²SCAN and HSE06 on the channel in our DFT code, 2 runs (3 to 12 atoms): 24 to 45 s each on 16 vCPUs (AMD EPYC, Intel Xeon).", "melt, quench and vibrations of the glass with PET-MAD, 6 runs (121 atoms): 1,505 to 3,036 s each on 4 vCPUs (AMD EPYC, Intel Xeon).", "r²SCAN relaxation of the glass in our DFT code, 6 runs (121 atoms): 483 to 802 s each on 16 vCPUs (AMD EPYC, Intel Xeon).", "levels of the glass in our DFT code, once with HSE06 and twice with dielectric-dependent PBE0, 6 runs (121 atoms): 249 to 633 s each on 16 vCPUs (AMD EPYC, Intel Xeon).", "melt and quench of the film with PET-MAD, 16 runs (155 atoms): 1,065 to 4,003 s each on 4 vCPUs (AMD EPYC, Intel Xeon).", "relaxation of the sheet on the film with PET-MAD and D3, 16 runs (191 atoms): 547 to 1,160 s each on 4 vCPUs (AMD EPYC).", "r²SCAN+rVV10 relaxation of the stack in our DFT code, 16 runs (191 atoms): 89 to 227 s each on 16 vCPUs (AMD EPYC)."]}